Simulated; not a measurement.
{"formula": "CaMg4Ir", "space_group": "Pmma", "property": "electric field gradients and quadrupole couplings", "method": {"name": "r²SCAN", "program": "dft", "known_error": "These runs use's own PAW data, which differ from the ground state's."}, "notes": ["The gradients are for atoms at rest. Vzz is the tensor's principal value of largest size. A coupling is the size of eQVzz/h, for the isotope's tabulated quadrupole moment Q (Stone, IAEA, INDC(NDS)-0833, 2021). A site's number counts its element's sites in the structure's order.", "Spin–orbit coupling is left out, which can move the gradients at and beside Ir. In our tests it moved some heavy elements' by next to nothing, and Bi's in Bi₂Se₃ by over half."], "caution": "Some of these results are doubtful; see the notes after them.", "structure": {"cell": {"a": 8.743, "b": 4.234, "c": 7.487}, "sites": [["Ca", "2e", 0.25, 0, 0.4099], ["Mg", "2a", 0, 0, 0], ["Mg", "2f", 0.25, 0.5, 0.038], ["Mg", "4j", 0.0743, 0.5, 0.6998], ["Ir", "2e", 0.25, 0, 0.8061]], "relaxed_in": "r²SCAN", "starting_structure": "a calculated one from the Alexandria database"}, "values": {"sites": {"Ca": {"Vzz_1e21_V_per_m2": 2.27, "asymmetry": 0.77, "isotope": "43Ca", "quadrupole_coupling_size_MHz": 2.24, "highest_NQR_line_MHz": 0.45}, "Mg1": {"Vzz_1e21_V_per_m2": -4.15, "asymmetry": 0.02, "isotope": "25Mg", "quadrupole_coupling_size_MHz": 20.0, "highest_NQR_line_MHz": 5.99}, "Mg2": {"Vzz_1e21_V_per_m2": 1.76, "asymmetry": 0.34, "isotope": "25Mg", "quadrupole_coupling_size_MHz": 8.49, "highest_NQR_line_MHz": 2.49}, "Mg3": {"Vzz_1e21_V_per_m2": 1.55, "asymmetry": 0.37, "isotope": "25Mg", "quadrupole_coupling_size_MHz": 7.46, "highest_NQR_line_MHz": 2.18}, "Ir": {"Vzz_1e21_V_per_m2": -7.54, "asymmetry": 0.16, "Vzz_axis": "along a", "isotope": "191Ir", "quadrupole_coupling_size_MHz": 149, "highest_NQR_line_MHz": 74.7}}}, "ground_state": {"method": "r²SCAN", "program": "dft", "energy_above_hull_meV_per_atom": 20, "magnetic_order": "none"}, "notes_on_the_results": {"notes": ["By Löwdin's projections in the DFT code, Ir's d orbitals hold 8.82 electrons, and dxy + dx²−y² − (dxz + dyz)/2 − dz² is −0.01, with z along the axis of Vzz. These counts move charge from anions to cations, so they compare only between sites with like neighbours, and to about 0.03 electron. A positive imbalance makes Vzz more positive, but uneven p orbitals, which aren't counted, often outweigh it.", "The gradient at Ir is less sure than the known error says.", "At Ca, Mg1, Mg2 and Mg3, a coarser mesh of k-points may change the gradient by up to a quarter, or by 0.04 × 10²¹ V/m² where it is small."]}, "run_times": {"this_property": ["r²SCAN single point with electric field gradients (12 atoms, 660 k-points): 2.2 min on 4 vCPUs (Intel Xeon).", "r²SCAN single point with electric field gradients on a coarser k-mesh as a check (12 atoms, 320 k-points): 58 s on 4 vCPUs (Intel Xeon).", "r²SCAN single point (12 atoms, 320 k-points): 13 s on 16 vCPUs (AMD EPYC).", "Together these used 16 vCPU-minutes."]}}